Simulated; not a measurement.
{"formula": "K3Y(PO4)2", "space_group": "P-3m1", "property": "Bader charges", "method": {"name": "r²SCAN, with Bader's analysis of the density", "program": "our DFT code", "known_error": "In our tests on over 100 crystals, our DFT code's and VASP's mean charges of an element differed by 0.01 e in the median, and by about 0.3 e at most, in perchlorates, where our DFT code's match a calculation with all the electrons."}, "notes": ["A Bader charge is not an oxidation state: in a salt it's usually smaller, and in an alloy it also counts how the atoms share the space.", "Our own script averages the atoms' charges, and gives any maximum of the density on a bond between two like atoms of a non-metal or metalloid to those atoms.", "The remaining notes are on the crystal's structure and ground state.", "The gap in r²SCAN is typically 20 to 30% too narrow, by our tests."], "structure": {"cell": {"a": 5.657, "c": 7.562}, "sites": [["K", "1a", 0, 0, 0], ["K", "2d", "1/3", "2/3", 0.2819], ["Y", "1b", 0, 0, 0.5], ["P", "2d", "1/3", "2/3", 0.7476], ["O", "2d", "1/3", "2/3", 0.9461], ["O", "6i", 0.1853, 0.8147, 0.6724]], "relaxed_in": "r²SCAN", "starting_structure": "a calculated one, made by putting other elements into a structure from the Materials Project or the Crystallography Open Database and relaxing it with the learned potential PET-OMat"}, "values": {"mean_charges_e": {"K": 0.87, "Y": 2.32, "P": 3.86, "O": -1.58}, "mean_basin_volumes_Å3": {"K": 19.2, "Y": 12.2, "P": 2.8, "O": 16.8}}, "ground_state": {"method": "r²SCAN", "program": "our DFT code", "energy_above_hull_meV_per_atom": 21, "magnetic_order": "none"}, "notes_on_the_results": {"notes": ["The remaining notes are on the crystal's structure and ground state.", "The crystal lies 21 meV per atom above another structure of this formula, one built by analogy with a form of K₃HoP₂O₈, in space group P2_1/m."]}, "run_times": {"this_property": ["Our DFT code, r²SCAN single point with Bader charges (14 atoms, 240 k-points): 18 s on 4 vCPUs (Intel Xeon)."]}}